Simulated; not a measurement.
{"formula": "YPd2In", "space_group": "P6_3/mmc", "property": "relaxed structure and formation energy", "method": {"name": "r²SCAN", "program": "dft", "known_error": "On alloys and other crystals with few anions or none in our tests, it missed measured formation enthalpies by 0.05 eV per atom and volumes by 1.5% on average. Its competing phases and elements may have used any of our builds. Put on one zero, their energies agreed within 0.13 meV per atom in nine of ten, but about one magnetic run in fifty ended in another state."}, "notes": ["A learned potential took the relaxation's first steps, and DFT finished it. No distortion of lower symmetry was looked for, except any that an order of spins or orbitals brings, so the crystal may be unstable against one.", "The hull is built from a list of measured and predicted phases of these elements, in the same method. Most of those were relaxed by a learned potential and then loosely by DFT, which in a few left the potential's cell as it was.", "In our tests the cohesive energies of 22 transition metals missed by 0.4 eV per atom on average, and a compound carries its elements' errors in proportion.", "The states at the Fermi level are averaged over about 0.1 eV.", "The formation energy is relative to hcp Y (ferromagnetic in r²SCAN, unlike the real metal; the moments lower that metal by about 40 meV per Y atom), fcc Pd (ferromagnetic in r²SCAN, unlike the real metal; the moments lower that metal by about 10 meV per Pd atom) and tetragonal In."], "structure": {"cell": {"a": 4.575, "c": 8.913}, "sites": [["Y", "2c", "1/3", "2/3", 0.25], ["Pd", "4f", "1/3", "2/3", 0.5856], ["In", "2a", 0, 0, 0]], "relaxed_in": "r²SCAN", "before_relaxation": {"source": "a calculated one from the Alexandria database", "space_group": "P6_3/mmc", "cell": {"a": 4.624, "c": 8.914}, "sites": [["Y", "2c", "1/3", "2/3", 0.25], ["Pd", "4f", "1/3", "2/3", 0.5851], ["In", "2a", 0, 0, 0]]}}, "values": {"formation_energy_eV_per_atom": -0.876, "energy_above_hull_meV_per_atom": 0, "cohesive_energy_eV_per_atom": 4.56, "band_gap_eV": 0.0, "states_at_fermi_level_per_eV_per_atom": 0.58, "unenhanced_sommerfeld_coefficient_mJ_per_K2_per_mol_of_atoms": 1.36, "density_g_per_cm3": 8.56, "volume_Å3_per_atom": 20.2, "magnetic_order": "none", "dimensions_of_bonding": 3, "is_polar": false, "nearest_neighbours_Å": {"Pd–In": 2.75, "Y–Pd": 2.99}, "neighbours": {"Y": "8 Pd (2 at 2.99 and 6 at 3.02 Å) and 6 In at 3.46 Å", "Pd": "3 In at 2.75 Å, 4 Pd (1 at 2.93 and 3 at 3.05 Å) and 4 Y (1 at 2.99 and 3 at 3.02 Å)", "In": "6 Pd at 2.75 Å and 6 Y at 3.46 Å"}, "lowest_mixture_of_other_formulas": [{"formula": "YPdIn", "space_group": "P-62m", "share_of_atoms": 0.375, "formation_energy_eV_per_atom": -0.903, "structure_is_from": "the Materials Project"}, {"formula": "YPd3In2", "space_group": "Pnma", "share_of_atoms": 0.375, "formation_energy_eV_per_atom": -0.791, "structure_is_by_analogy": true}, {"formula": "YPd3", "space_group": "Pm-3m", "share_of_atoms": 0.25, "formation_energy_eV_per_atom": -0.883, "structure_is_from": "the Materials Project"}], "energy_above_that_mixture_meV_per_atom": -20}, "notes_on_the_results": {"notes": ["Another structure of this formula, one from the Materials Project in space group Fm-3m, lies 10 meV per atom above the crystal.", "The relaxed crystal is itself among the listed phases, one built by analogy.", "No lower state came from starting with parallel or opposed spins."]}, "run_times": {"relaxation_and_ground_state": ["The learned potential PET-MAD, first guess at the structure, which DFT may not use (8 atoms): 13 s on 4 vCPUs (AMD EPYC).", "r²SCAN single point, 7 runs (8 atoms): from 6 s (256 k-points, spin-polarised, light settings) to 15 s (726 k-points) on 4 vCPUs (AMD EPYC), summing to 63 s.", "r²SCAN single point, 3 runs (16 atoms, 128 k-points, spin-polarised, light settings): 11 to 15 s each on 16 vCPUs, summing to 40 s.", "r²SCAN relaxation (8 atoms, 320 k-points, 4 steps): 13 s on 4 vCPUs (AMD EPYC).", "r²SCAN single point with band energies (8 atoms, 405 k-points, bands at 128 k-points): 19 s on 4 vCPUs (AMD EPYC).", "Together these used 18 vCPU-minutes."]}}